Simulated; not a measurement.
{"formula": "CuAlTeSe", "space_group": "Cc", "property": "point defect", "of": {"defect": "Te on Se's site"}, "method": {"name": "HSE06 supercell at one k-point, with the atoms held where r²SCAN left them after a search in PBEsol, and corrected for its size", "program": "VASP 6.6.1, with our DFT code for the band gap and the permittivities, and pydefect 0.10.1 for the correction"}, "notes": ["Charges from +2 to −2 were calculated, in a supercell of 48 atoms whose images lie 10.8 Å apart. There, at one mean-value k-point, away from Γ, VASP relaxed 17 defect structures with PBEsol, and then, with r²SCAN, the best at each charge that the defect held. A relaxation stops, often at its first step in the second functional, once it is predicted to gain under 4 meV more in the first or 8 meV in the second, and that gain is counted. One that runs out of steps may have up to 50 meV left. The size correction (after Kumagai and Oba) uses a static permittivity of 9.6 to 9.9 by axis.", "An electron that might trap itself beside it wasn't sought. Only the nearest neighbours are listed, so longer bonds may be left out.", "The remaining notes are on the crystal's structure and ground state.", "r²SCAN puts Cu's and Ag's filled d levels too high, so such a compound's gap is typically 0.6 to 1.1 eV too narrow, and can close."], "caution": "Some of these results are doubtful; see the notes after them.", "structure": {"cell": {"a": 8.228, "b": 8.225, "c": 7.037, "beta": 124.99}, "sites": [["Cu", "4a", 0, 0.1375, 0], ["Al", "4a", 0.0245, 0.3869, 0.499], ["Te", "4a", 0.1355, 0.1218, 0.7498], ["Se", "4a", 0.1385, 0.3758, 0.2491]], "relaxed_in": "r²SCAN", "starting_structure": "a calculated one from the Open Quantum Materials Database"}, "values": {"host_band_gap_eV": 2.16, "stable_charges": [0], "transition_levels": []}, "ground_state": {"method": "r²SCAN", "program": "our DFT code", "energy_above_hull_meV_per_atom": 16, "magnetic_order": "none"}, "notes_on_the_results": {"notes": ["VASP then ran HSE06 on two of the defect's structures and on the perfect cell, with the atoms held. Those are the states that were stable in r²SCAN or might become so, and the hybrid hasn't tested any other charge. The valence-band top is the perfect cell's highest level, moved by r²SCAN's step from its k-point to the true top, and the gap of 2.2 eV is HSE06's by our DFT code. These values leave out spin–orbit coupling, which narrows the ground state's gap by 0.05 eV.", "The defect is neutral at every Fermi level, with no level found in the gap. No positive state was found to be stable in the gap. No negative state was found to be stable in the gap (though the crossing (0/−2) lies only 0.20 eV inside the conduction band).", "Counting from the valence-band top, the study from r²SCAN's energies, in the same gap, has no level in the gap.", "At a charge of 0, it has 2 Cu at 2.55 Å and 2 Al at 2.59 Å, where Se had 2 Al at 2.43 Å and 2 Cu at 2.44 Å.", "At a charge of −2 at least one starting structure didn't settle, or rearranged the whole cell, and is left out."], "on_the_method": {"known_error": "This sort of defect wasn't checked systematically, but donors' levels deeper than 0.1 eV were 0.3 eV from measured ones on average, and anion vacancies' 0.5 eV."}}, "run_times": {"this_property": ["Our DFT code, r²SCAN single point (8 atoms, 60 k-points): 10 s on 4 vCPUs (Intel Xeon).", "Our DFT code, HSE06 single point with band energies (8 atoms, 60 k-points, bands at 3 k-points): 89 s on 16 vCPUs (Intel Xeon).", "Our DFT code, r²SCAN single point with band energies (8 atoms, 100 k-points, bands at 4 k-points): 20 s on 4 vCPUs (Intel Xeon).", "Our DFT code, r²SCAN DFPT Γ-point phonons, permittivity and Born charges with their ground state (8 atoms, 75 k-points, 320-point k-mesh for the density and further k-points of its own for the field's response): 83 s on 16 vCPUs (AMD EPYC).", "pydefect, finite-size charge corrections, 16 runs: 2 to 3 s each on 4 vCPUs, summing to 37 s.", "Its runs, timed or not, include those on the perfect crystal, and the semilocal search for the defect's structures."]}}